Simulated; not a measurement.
{"formula": "Ga3AlSb4", "space_group": "P-43m", "property": "point defect", "of": {"defect": "interstitial Sb"}, "method": {"name": "HSE06 supercell at one k-point, with the atoms held where r²SCAN+rVV10 left them after a search in PBEsol, and corrected for its size", "program": "VASP 6.6.1, with our DFT code for the band gap and the permittivities, and pydefect 0.10.1 for the correction", "known_error": "This sort of defect wasn't checked systematically, but donors' levels deeper than 0.1 eV were 0.3 eV from measured ones on average, and anion vacancies' 0.5 eV."}, "notes": ["Charges from +3 to −3 were calculated, in a supercell of 48 atoms whose images lie 10.6 Å apart. There, at one mean-value k-point, away from Γ, VASP relaxed 24 defect structures with PBEsol, and then, with r²SCAN+rVV10, the best at each charge that the defect held. A relaxation stops, often at its first step in the second functional, once it is predicted to gain under 4 meV more in the first or 8 meV in the second, and that gain is counted. One that runs out of steps may have up to 50 meV left. The size correction (after Kumagai and Oba) uses a static permittivity of 14.8.", "Each charge's spin was chosen in PBEsol, at a k-point that splits degenerate levels, so a higher one may be the true one. Only its likeliest places were calculated, so a lower one may have been missed. Only the nearest neighbours are listed, so longer bonds may be left out.", "The remaining notes are on the crystal's structure and ground state.", "Without spin–orbit coupling, a narrow gap in r²SCAN+rVV10 of a compound of Sb, Te, Hg or Tl can be too wide as well as too narrow.", "With spin–orbit coupling a gap in r²SCAN+rVV10 is usually too narrow, so it needn't be nearer the real one than the gap without."], "caution": "Some of these results are doubtful; see the notes after them.", "structure": {"cell": {"a": 6.119}, "sites": [["Ga", "3c", 0, 0.5, 0.5], ["Al", "1a", 0, 0, 0], ["Sb", "4e", 0.2507, 0.2507, 0.2507]], "relaxed_in": "r²SCAN+rVV10", "starting_structure": "an ordered model of a disordered alloy, made by putting other elements into a structure from the Materials Project or the Crystallography Open Database and relaxing it with the learned potential PET-OMat"}, "values": {"host_band_gap_eV": 1.06, "stable_charges": [1, 0, -1], "transition_levels": [{"charges": "+1/0", "above_valence_band_eV": 0.59, "below_conduction_band_eV": 0.47}, {"charges": "0/-1", "above_valence_band_eV": 0.73, "below_conduction_band_eV": 0.34}]}, "ground_state": {"method": "r²SCAN+rVV10", "program": "our DFT code", "energy_above_hull_meV_per_atom": 2, "magnetic_order": "none"}, "notes_on_the_results": {"notes": ["VASP then ran HSE06 on eight of the defect's structures and on the perfect cell, with the atoms held. Those are the states that were stable in r²SCAN or might become so, and the hybrid hasn't tested any other charge. The valence-band top is the perfect cell's highest level, moved by r²SCAN's step from its k-point to the true top, and the gap of 1.1 eV is HSE06's by our DFT code. These values leave out spin–orbit coupling, which narrows the ground state's gap by 0.22 eV.", "As the Fermi level rises through the gap, the defect's charge goes from +1 to 0, then −1. (+1/0) lies 0.59 eV above the valence-band top and 0.47 eV below the conduction-band bottom. (0/−1) lies 0.73 eV above the valence-band top and 0.34 eV below the conduction-band bottom.", "Counting from the valence-band top, the study from r²SCAN+rVV10's energies, in the same gap, has (+1/0) at 0.40 eV; (0/−1) at 0.64 eV.", "At a charge of −1, it has 2 Ga at 2.54 to 2.86 Å, 1 Al at 2.73 Å and 1 Sb at 2.86 Å, and one Sb atom has moved 1.5 Å away from it. At a charge of 0, with one unpaired electron and 58% of the atoms' spin on two Sb, it has 2 Ga at 2.58 to 2.89 Å, 1 Sb at 2.79 Å and 1 Al at 2.81 Å, and one Sb atom has moved 1.5 Å away from it. At a charge of +1, it has 1 Ga at 2.52 Å and 2 Sb at 2.76 to 2.79 Å, and one Ga atom has moved 1.1 Å away from it.", "The charge 0 is stable by only 0.07 eV, which is within this method's error, so it may not be stable at all."]}, "run_times": {"this_property": ["Our DFT code, r²SCAN single point, 2 runs (8 atoms): 6 s (54 k-points) and 10 s (256 k-points) on 4 vCPUs (AMD EPYC).", "Our DFT code, r²SCAN single point with band energies, 3 runs (8 atoms, 5×5×5 k-mesh): from 6 s (bands at 4 k-points) to 12 s (bands at 36 k-points) on 4 vCPUs (AMD EPYC), summing to 27 s.", "Our DFT code, HSE06 single point with band energies (8 atoms, 5×5×5 k-mesh, bands at 2 k-points): 44 s on 16 vCPUs (AMD EPYC).", "Our DFT code, r²SCAN DFPT Γ-point phonons, permittivity and Born charges with their ground state (8 atoms, 256 k-points, 256-point k-mesh for the density and further k-points of its own for the field's response): 49 s on 16 vCPUs (AMD EPYC).", "pydefect, finite-size charge corrections, 38 runs: 2 to 3 s each on 4 vCPUs, summing to 82 s.", "Its runs, timed or not, include those on the perfect crystal, and the semilocal search for the defect's structures."]}}